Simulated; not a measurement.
{"formula": "Ru2MnGa", "space_group": "P4/mmm", "property": "Bader charges", "method": {"name": "r²SCAN, with Bader's analysis of the density", "program": "our DFT code", "known_error": "In our tests on over 100 crystals, our DFT code's and VASP's mean charges of an element differed by 0.01 e in the median, and by about 0.3 e at most, in perchlorates, where our DFT code's match a calculation with all the electrons."}, "notes": ["A Bader charge is not an oxidation state: in a salt it's usually smaller, and in an alloy it also counts how the atoms share the space.", "Our own script averages the atoms' charges, and gives any maximum of the density on a bond between two like atoms of a non-metal or metalloid to those atoms.", "Electrons between the atoms, as in an electride, count as an atom's unless the density has a maximum there.", "The remaining notes are on the crystal's structure and ground state.", "r²SCAN can give a metal moments that are too large, or that the real one lacks, and can choose the wrong order."], "values": {"mean_charges_e": {"Ru": -0.6, "Mn": 0.75, "Ga": 0.46}, "mean_basin_volumes_Å3": {"Ru": 16.2, "Mn": 9.8, "Ga": 11.0}}, "structure": {"cell": {"a": 2.988, "c": 5.973}, "sites": [["Ru", "2g", 0, 0, 0.2475], ["Mn", "1c", 0.5, 0.5, 0], ["Ga", "1d", 0.5, 0.5, 0.5]], "relaxed_in": "r²SCAN", "starting_structure": "a calculated one from the Open Quantum Materials Database"}, "ground_state": {"method": "r²SCAN", "program": "our DFT code", "energy_above_hull_meV_per_atom": 57, "magnetic_order": "antiferromagnetic"}, "notes_on_the_results": {"notes": ["The remaining notes are on the crystal's structure and ground state.", "The crystal lies 57 meV per atom above another structure of this formula, one from the Materials Project in space group Fm-3m."]}, "run_times": {"this_property": ["Our DFT code, r²SCAN single point with Bader charges (8 atoms, 1,936 k-points, spin-polarised): 18 s on 16 vCPUs (AMD EPYC)."]}}